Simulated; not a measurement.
{"formula": "Sr4As2O", "space_group": "I4/mmm", "property": "point defect", "of": {"defect": "interstitial H"}, "method": {"name": "r²SCAN+rVV10 supercell at one k-point, searched from several starting structures in PBEsol, corrected for its size, and set against HSE06's band edges", "program": "VASP 6.6.1, with our DFT code for the band edges and the permittivity, and pydefect 0.10.1 for the correction", "known_error": "Hydrogen's levels were 0.07 eV from measured ones on average in eight semiconductors; formation energies were 0.5 eV off for Schottky and Frenkel pairs, nearly all in halides, and a like calculation of neutral oxygen vacancies was 0.8 eV off."}, "notes": ["Charges from +1 to −1 were calculated, in a supercell of 56 atoms whose images lie 9.7 Å apart. There, at one mean-value k-point, away from Γ, VASP relaxed eleven defect structures with PBEsol, and then, with r²SCAN+rVV10, the best at each charge that the defect held. A relaxation stops, often at its first step in the second functional, once it is predicted to gain under 4 meV more in the first or 8 meV in the second, and that gain is counted. One that runs out of steps may have up to 50 meV left. The size correction (after Kumagai and Oba) uses a static permittivity of 25 to 44 by axis.", "H₂ is taken as no richer than at 1000 K and 1 bar, and all else is at 0 K. Steam and hydrogen's other gaseous compounds are counted only as solids at 0 K, so in a crystal that hydrogen reduces easily the true formation energy is higher.", "Only its likeliest places were calculated, so a lower one may have been missed. Only the nearest neighbours are listed, so longer bonds may be left out.", "The remaining notes are on the crystal's structure and ground state.", "The gap in r²SCAN+rVV10 is typically 20 to 30% too narrow, by our tests."], "caution": "Some of these results are doubtful; see the notes after them.", "structure": {"cell": {"a": 4.827, "c": 16.284}, "sites": [["Sr", "4c", 0, 0.5, 0], ["Sr", "4e", 0, 0, 0.1731], ["As", "4e", 0, 0, 0.364], ["O", "2a", 0, 0, 0]], "relaxed_in": "r²SCAN+rVV10", "starting_structure": "a calculated one from the Materials Project"}, "values": {"host_band_gap_eV": 1.83, "stable_charges": [1, -1], "transition_levels": [{"charges": "+1/-1", "above_valence_band_eV": 0.87, "below_conduction_band_eV": 0.96}], "formation_energy_with_fermi_level_at_valence_band_top_eV": {"+1": 0.34, "-1": 2.08}, "formation_energy_with_fermi_level_in_mid_gap_eV": 1.17, "growth_for_these_energies": {"favours_the_defect": "most", "chemical_potentials_from_elements_at_0_K_eV": {"H": -0.71}, "in_equilibrium_with": ["H₂ gas at 1000 K and 1 bar"]}}, "ground_state": {"method": "r²SCAN+rVV10", "program": "our DFT code", "energy_above_hull_meV_per_atom": 0, "magnetic_order": "none"}, "notes_on_the_results": {"notes": ["Aligned by the mean electrostatic potential, HSE06's valence-band top lies 0.24 eV below r²SCAN+rVV10's, and its conduction-band bottom 0.10 eV above r²SCAN+rVV10's, whose gap is 1.49 eV with the supercell's settings. Unless it is said below, a deep level stays put while those edges move, so its depth changes by that edge's shift.", "The level (+1/−1) takes more than one electron at once (negative U), and there the charge 0 lies 0.54 eV higher with its hole self-trapped (and its self-interaction taken out).", "At a charge of +1, it has 1 As at 1.54 Å. At a charge of −1, it has 4 Sr at 2.43 to 2.46 Å.", "These further numbers aren't settled. The distortion that traps the hole costs 0.94 eV, so that its light would peak at 0.56 eV.", "With the Fermi level at the valence-band top, the formation energy is 1.75 eV at a charge of 0. By these runs that charge is never stable."]}, "run_times": {"this_property": ["Our DFT code, r²SCAN single point, 2 runs (7 atoms): 6 s (75 k-points) and 7 s (243 k-points) on 4 vCPUs (AMD EPYC).", "Our DFT code, r²SCAN single point with band energies, 2 runs (7 atoms, 75 k-points): 6 s (bands at 6 k-points) and 13 s (bands at 39 k-points) on 4 vCPUs (AMD EPYC).", "Our DFT code, HSE06 single point with band energies (7 atoms, 75 k-points, bands at 1 k-point): 24 s on 16 vCPUs (AMD EPYC).", "Our DFT code, r²SCAN single point with band energies (7 atoms, 147 k-points, bands at 4 k-points): 8 s on 4 vCPUs (AMD EPYC).", "Our DFT code, r²SCAN DFPT Γ-point phonons, permittivity and Born charges with their ground state (7 atoms, 72 k-points, further k-points of its own for the field's response): 18 s on 16 vCPUs (AMD EPYC).", "Our DFT code, r²SCAN DFPT Γ-point phonons with their ground state (7 atoms, 392 k-points): 32 s on 16 vCPUs (AMD EPYC).", "pydefect, finite-size charge corrections, 15 runs: 2 to 6 s each on 4 vCPUs (AMD EPYC), summing to 44 s.", "Its runs, timed or not, include those on the perfect crystal, and any on an element, but not those behind its hull of competing phases."]}}